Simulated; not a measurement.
{"formula": "Mg3VI8", "space_group": "R-3m", "property": "magnetic ground state among collinear orders", "method": {"name": "r²SCAN+U+rVV10 (U = 1 eV on V)", "program": "dft", "known_error": "On oxides and halides with a U in our tests, it told rightly whether a magnet has a net moment or is an antiferromagnet in 158 of 184, missed measured ordered moments by 0.3 μB on average, and gave an order to 10 of 11 that really have none. Its competing phases and elements may have used any of our builds. Put on one zero, their energies agreed within 0.13 meV per atom in nine of ten, but about one magnetic run in fifty ended in another state."}, "notes": ["The moments are spins alone, and a site's is that within a sphere whose radius is about 0.4 of its atom's shortest bond.", "The values with spin–orbit coupling rest on a further run, with no atom moved and the spins started along c. All the others leave it out.", "In our tests on five chlorides and bromides, the gap in r²SCAN with a U was up to 1.5 eV too narrow."], "caution": "Some of these results are doubtful; see the notes after them.", "structure": {"cell": {"a": 8.272, "c": 20.619}, "sites": [["Mg", "9d", 0.5, 0, 0.5], ["V", "3b", 0, 0, 0.5], ["I", "6c", 0, 0, 0.2478], ["I", "18h", 0.1645, 0.8355, 0.58]], "relaxed_in": "r²SCAN+U+rVV10 (U = 1 eV on V)", "starting_structure": "a calculated one from the Alexandria database"}, "values": {"magnetic_order": "antiferromagnetic", "kind_of_order_is_decided_in_this_method": true, "net_moment_μB_per_formula_unit": 0.0, "site_moments_μB": {"V": [2.7, -2.7]}, "with_spin_orbit": {"sizes_of_spin_moments_μB": {"V": 2.7}}, "without_it_on_the_same_k_points": {"sizes_of_spin_moments_μB": {"V": 2.7}}, "list_of_orders": [{"order": "the ground state's order (spins opposed in 2/3 of the V–V pairs at 8.27 Å and 2/3 at 8.37 Å)", "energy_meV_per_magnetic_atom": -1.5}, {"order": "spins opposed in 2/3 of the V–V pairs at 8.27 Å and 1/3 at 8.37 Å", "energy_meV_per_magnetic_atom": -1.4}, {"order": "spins opposed in none of the V–V pairs at 8.27 Å and all at 8.37 Å", "energy_meV_per_magnetic_atom": -0.4}, {"order": "parallel spins", "energy_meV_per_magnetic_atom": 0}]}, "ground_state": {"method": "r²SCAN+U+rVV10", "program": "dft", "energy_above_hull_meV_per_atom": 1}, "notes_on_the_results": {"notes": ["By their coarse meshes of k-points, the list's energies can be several meV off.", "The crystal's relaxation began in space group C2/m with 12 atoms in the primitive cell, and ended within 0.03 Å of the higher symmetry of space group R-3m.", "Spins are opposed in 2/3 of the V–V pairs at 8.27 Å and in 2/3 at 8.37 Å. The spins form alternating (1 −1 2) layers, 5.9 Å apart. With its spins parallel, the net moment is 3.00 μB per formula unit, which counts the spin outside the spheres too. The spins lie 8.3 Å or more apart and hardly couple, so they would be paramagnetic at all but the lowest temperatures.", "This is the lowest state found from nine collinear starts. The list's distances and energies, per V, are from rougher runs with fewer k-points, on the structure relaxed from parallel spins. With the two compared states relaxed and with the full k-points, this state lies 1.5 meV per V below parallel spins. The list leaves out the state without moments, which lies at +2941."]}}